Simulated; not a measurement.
{"formula": "LaVI5O16", "space_group": "P2_1/c", "property": "relaxed structure and ground state", "method": {"name": "revPBE+D3", "program": "dft", "in_general": "The crystal is relaxed with density functional theory in a plane-wave PAW code, using revPBE+D3, with spin. That is revPBE, a GGA functional, with the D3(BJ) correction for dispersion forces. DFT starts from a learned potential's guess (PET-MAD or PET-OMat) where that lies near the starting structure, and from the starting structure too where the guess goes far. A few collinear magnetic orders are tried wherever a moment survives, and the relaxation keeps the starting symmetry unless such an order lowers it. All this is at 0 K, for perfectly ordered crystals, without zero-point energy, spin–orbit coupling or a Hubbard U."}, "caution": "Some of these results are doubtful; see the notes after them.", "values": {"volume_Å3_per_atom": 15.42, "density_g_per_cm3": 5.06, "formation_energy_eV_per_atom": -0.901, "band_gap_eV": 0.88, "least_direct_gap_eV": 0.88, "magnetic_order": "ferromagnetic", "net_spin_moment_μB_per_formula_unit": 1.0, "largest_atomic_spin_moment_μB": 0.66}, "structure": {"cell": {"a": 7.512, "b": 18.165, "c": 12.595, "beta": 124.34}, "sites": [["La", "4e", 0.0169, 0.2345, 0.262], ["V", "4e", 0.4994, 0.5019, 0.7715], ["I", "4e", 0.0191, 0.5047, 0.2413], ["I", "4e", 0.1251, 0.6304, 0.5491], ["I", "4e", 0.3226, 0.3231, 0.1042], ["I", "4e", 0.3358, 0.6615, 0.0626], ["I", "4e", 0.4671, 0.1226, 0.0671], ["O", "4e", 0.0093, 0.095, 0.206], ["O", "4e", 0.0493, 0.1781, 0.4545], ["O", "4e", 0.0946, 0.0512, 0.8808], ["O", "4e", 0.1546, 0.6566, 0.8876], ["O", "4e", 0.2111, 0.6994, 0.478], ["O", "4e", 0.2199, 0.6815, 0.6965], ["O", "4e", 0.2566, 0.1949, 0.9793], ["O", "4e", 0.2807, 0.2252, 0.716], ["O", "4e", 0.2841, 0.079, 0.6328], ["O", "4e", 0.3112, 0.5222, 0.3018], ["O", "4e", 0.3044, 0.5607, 0.0809], ["O", "4e", 0.3226, 0.5176, 0.8068], ["O", "4e", 0.3525, 0.0878, 0.156], ["O", "4e", 0.3411, 0.6853, 0.3054], ["O", "4e", 0.358, 0.5684, 0.6095], ["O", "4e", 0.4037, 0.1635, 0.4198]], "relaxed_in": "revPBE+D3", "starting_structure": "a measured one from the Crystallography Open Database", "before_relaxation": {"space_group": "P2_1/c", "cell": {"a": 7.562, "b": 18.102, "c": 12.624, "beta": 124.26}, "sites": [["La", "4e", 0.0119, 0.2338, 0.2602], ["V", "4e", 0.4961, 0.5013, 0.7682], ["I", "4e", 0.0297, 0.5051, 0.2408], ["I", "4e", 0.1288, 0.6293, 0.5518], ["I", "4e", 0.3129, 0.3264, 0.1024], ["I", "4e", 0.3457, 0.6629, 0.0658], ["I", "4e", 0.4579, 0.1247, 0.0631], ["O", "4e", 0.0091, 0.0928, 0.2105], ["O", "4e", 0.0487, 0.1763, 0.4525], ["O", "4e", 0.0943, 0.0515, 0.8741], ["O", "4e", 0.1725, 0.6612, 0.8931], ["O", "4e", 0.2021, 0.6964, 0.4763], ["O", "4e", 0.2177, 0.6822, 0.6935], ["O", "4e", 0.25, 0.1943, 0.9741], ["O", "4e", 0.267, 0.2214, 0.7094], ["O", "4e", 0.2819, 0.0786, 0.6346], ["O", "4e", 0.3116, 0.5223, 0.3], ["O", "4e", 0.318, 0.5646, 0.0859], ["O", "4e", 0.3306, 0.5186, 0.8061], ["O", "4e", 0.3479, 0.0881, 0.1507], ["O", "4e", 0.3518, 0.6863, 0.3128], ["O", "4e", 0.359, 0.57, 0.6107], ["O", "4e", 0.3959, 0.1667, 0.412]]}}, "measured": ["The calculation began from the structure of COD 7026263 (Sun et al., Dalton Transactions, 2010, doi:10.1039/c0dt00305k)."], "notes_on_the_results": {"notes": ["Relaxed LaVI₅O₁₆: space group P2_1/c, 92 atoms in the primitive cell, 15.42 Å³ per atom, 5.06 g/cm³", "Neighbours: La has 9 O at 2.47 to 2.75 Å. V has 6 O (1 at 1.65 and 5 at 1.96 to 2.13 Å) [VO₆ octahedron, uneven bonds, angles 76 to 103°]. I1 and I5 have 4 O (3 at 1.82 to 1.90 and 1 at 2.32 to 2.39 Å) [IO₃ trigonal pyramid]. I2, I3 and I4 have 3 O at 1.82 to 1.88 Å [IO₃ trigonal pyramid]. O1, O2, O4, O5, O6, O7, O8, O14 and O16 have 1 I at 1.82 to 1.86 Å and 1 La at 2.47 to 2.75 Å. O3 has 1 I at 1.82 Å. O9, O11, O13 and O15 have 1 I at 1.85 to 1.88 Å and 1 V at 1.96 to 2.07 Å (I–O–V 117 to 129°). O10 has 2 I at 1.90 and 2.39 Å and 1 V at 2.13 Å. O12 has 1 V at 1.65 Å and 1 I at 2.32 Å (V–O–I 147°).", "DFT ends in this structure both from the starting structure and from a learned potential's guess.", "Formation energy: −0.901 eV per atom, from double hcp La (space group P6_3/mmc), bcc V (space group Im-3m), solid I₂ (space group Cmce) and O₂ molecules.", "Magnetism: undecided, since a doubled cell would be over our limit of 160 atoms, and so no order that alternates from cell to cell was tried. The results here are for the lowest order that was found without doubling the cell, which is ferromagnetic, with a net moment of 1.00 μB per formula unit (μ₀M = 0.033 T). There too, the lowest states are too close to rank with confidence. The moments within atomic spheres, whose radii are about 0.4 of each atom's shortest bond and so grow with it, are V 0.66, O12 −0.07 μB.", "This is the lowest state found from six collinear starts. On the structure relaxed from parallel spins, rougher runs with fewer k-points give the states these energies in meV per V, by the share of V–V pairs that are opposed: parallel, 0; none at 5.75 Å and all at 9.10 Å, +0.1; half at 5.75 Å and half at 9.10 Å, +0.2; all at 5.75 Å and none at 9.10 Å, +0.3. With the full k-points, and relaxed only where that promised a gain, the best other state lies 0.1 meV per V higher. In the rougher runs, an opposed order at +0.3 meV per V has a gap in revPBE+D3 that is 0.05 eV wider than parallel spins'. The list leaves out further states, from +0.3 up.", "Band gap (revPBE+D3): 0.88 eV, direct, at a point near k = (0.4, 0, −0.73). Both edges belong to the majority spin. The valence bands are as high at a point near k = (0.33, 0, −0.46), to within 0.01 eV. The conduction bands are as low at the zone-boundary point k = (0.5, 0, 0), to within 0.01 eV. Here k is in the reciprocal axes of the conventional cell."]}, "run_times": {"this_calculation": ["The learned potential PET-OMat, first guess at the structure, which DFT may not use (92 atoms): 17 s on 4 vCPUs (Intel Xeon).", "revPBE+D3 single point, 13 runs (92 atoms): from 24 s (12 k-points, light settings) to 3.7 min (48 k-points, spin-polarised) on 16 vCPUs (Intel Xeon), summing to 22 min.", "revPBE+D3 relaxation, 3 runs (92 atoms, spin-polarised): from 55 s (6 k-points, 2 steps) to 4.8 min (18 k-points, 11 steps) on 16 vCPUs (Intel Xeon), summing to 7.5 min.", "revPBE+D3 single point with band energies, 2 runs (92 atoms, 24 k-points, spin-polarised): 3.6 min (bands at 36 k-points) and 3.9 min (bands at 47 k-points) on 16 vCPUs.", "s-dftd3, D3 dispersion energies at several volumes (92 atoms): 1 s on 4 vCPUs (Intel Xeon).", "Together these used 9.8 vCPU-hours."]}}